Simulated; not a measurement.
{"formula": "Ba2Ge2Se5", "space_group": "Pnma", "property": "spin–orbit splittings at the band edges", "method": {"name": "r²SCAN with spin–orbit coupling", "program": "dft", "known_error": "In our tests on 11 semiconductors with no atom heavier than tellurium, r²SCAN's split-off energies were typically 5% under the measured ones (in Carrier and Wei, arXiv:cond-mat/0403409), while its gaps are usually too narrow, and its spin splittings have had only one test against measurement (Sakano et al., arXiv:1205.3005)."}, "notes": ["The bands, and so the gap, were made self-consistent with spin–orbit coupling, with no atom moved.", "The crystal has an inversion, which with time reversal keeps every level twofold, so no band's spins are split.", "Coordinates of k are in the reciprocal axes of the conventional cell.", "The remaining notes are on the crystal's structure and ground state.", "The gap in r²SCAN+rVV10 is typically 20 to 30% too narrow, by our tests."], "structure": {"cell": {"a": 12.621, "b": 9.147, "c": 9.167}, "sites": [["Ba", "8d", 0.1771, 0.0052, 0.1221], ["Ge", "4c", 0.4021, 0.25, 0.319], ["Ge", "4c", 0.464, 0.25, 0.9729], ["Se", "4c", 0.0058, 0.25, 0.9709], ["Se", "4c", 0.2216, 0.25, 0.387], ["Se", "4c", 0.2822, 0.25, 0.8807], ["Se", "8d", 0.059, 0.543, 0.6742]], "relaxed_in": "r²SCAN+rVV10", "starting_structure": "a calculated one from the Materials Project"}, "values": {"r²SCAN_gap_without_the_coupling_eV": 1.59, "r²SCAN_gap_with_the_coupling_eV": 1.57, "valence_top_at": "zone-boundary point k = (0, 0.5, 0.5)", "conduction_bottom_at": "near k = (0.5, 0.42, 0)", "valence_spin_splitting_meV": 0, "valence_spin_splitting_coefficient_α_eV_Å": 0, "conduction_spin_splitting_meV": 0, "conduction_spin_splitting_coefficient_α_eV_Å": 0}, "ground_state": {"method": "r²SCAN+rVV10", "program": "dft", "energy_above_hull_meV_per_atom": 0, "magnetic_order": "none"}, "notes_on_the_results": {"notes": ["Without the coupling, neither edge is a threefold level that lies clear of the other bands, so no split-off energy is given."]}, "run_times": {"this_property": ["r²SCAN single point (36 atoms, 8 k-points): 34 s on 4 vCPUs (AMD EPYC).", "r²SCAN single point (36 atoms, 36 k-points): 31 s on 16 vCPUs (AMD EPYC).", "r²SCAN single point with band energies, 3 runs (36 atoms, 8 k-points): from 35 s (bands at 32 k-points) to 86 s (bands at 43 k-points) on 16 vCPUs (AMD EPYC), summing to 2.9 min.", "r²SCAN+SOC single point with band energies (36 atoms, 8 k-points, with a search for the band edges over many further k-points): 79 s on 16 vCPUs (AMD EPYC).", "Together these used 79 vCPU-minutes."]}}